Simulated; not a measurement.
{"formula": "ZrNb4Mn5", "space_group": "P4/mmm", "property": "electric field gradients and quadrupole couplings", "method": {"name": "r²SCAN", "program": "dft", "known_error": "In our tests on 74 crystals, none a known magnet or with a U, 83 quadrupole couplings lay typically 10% from the measured ones, but small ones can be far off, and in four salts with nearly degenerate d orbitals Fe's Mössbauer splittings were mostly 1.6 to 3 times too large."}, "notes": ["The gradients are for atoms at rest. Vzz is the tensor's principal value of largest size. A coupling is the size of eQVzz/h, for the isotope's tabulated quadrupole moment Q (Stone, IAEA, INDC(NDS)-0833, 2021). A site's number counts its element's sites in the structure's order.", "The gradients are those of the magnetic state, whose order, uneven filling of the orbitals or slight distortion can give a site a gradient or an asymmetry that the structure's symmetry forbids. Where it makes a site's atoms differ, the largest is given. An NQR line leaves out the hyperfine field of that order, which would split it.", "The remaining notes are on the crystal's structure and ground state.", "r²SCAN can give a metal moments that are too large, or that the real one lacks, and can choose the wrong order.", "r²SCAN's large moments on Mn made several metals' volumes over 5% too large in our tests."], "caution": "Some of these results are doubtful; see the notes after them.", "structure": {"cell": {"a": 3.065, "c": 16.426}, "sites": [["Zr", "1a", 0, 0, 0], ["Nb", "2g", 0, 0, 0.2223], ["Nb", "2g", 0, 0, 0.4076], ["Mn", "1d", 0.5, 0.5, 0.5], ["Mn", "2h", 0.5, 0.5, 0.1215], ["Mn", "2h", 0.5, 0.5, 0.3137]], "relaxed_in": "r²SCAN", "starting_structure": "a calculated one from the Alexandria database"}, "values": {"sites": {"Zr": {"Vzz_1e21_V_per_m2": -4.83, "asymmetry": 0.0, "isotope": "91Zr", "quadrupole_coupling_size_MHz": 20.5, "highest_NQR_line_MHz": 6.16}, "Nb1": {"Vzz_1e21_V_per_m2": 2.77, "asymmetry": 0.0, "Vzz_axis": "along c", "isotope": "93Nb", "quadrupole_coupling_size_MHz": 21.4, "highest_NQR_line_MHz": 3.57}, "Nb2": {"Vzz_1e21_V_per_m2": -0.39, "asymmetry": 0.0, "Vzz_axis": "along c", "isotope": "93Nb", "quadrupole_coupling_size_MHz": 3.06, "highest_NQR_line_MHz": 0.509}, "Mn1": {"Vzz_1e21_V_per_m2": -0.42, "asymmetry": 0.0, "isotope": "55Mn", "quadrupole_coupling_size_MHz": 3.36, "highest_NQR_line_MHz": 1.01}, "Mn2": {"Vzz_1e21_V_per_m2": -0.54, "asymmetry": 0.0, "isotope": "55Mn", "quadrupole_coupling_size_MHz": 4.33, "highest_NQR_line_MHz": 1.3}, "Mn3": {"Vzz_1e21_V_per_m2": -0.39, "asymmetry": 0.0, "isotope": "55Mn", "quadrupole_coupling_size_MHz": 3.13, "highest_NQR_line_MHz": 0.94}}}, "ground_state": {"method": "r²SCAN", "program": "dft", "energy_above_hull_meV_per_atom": 108, "magnetic_order": "ferrimagnetic", "kind_of_order_is_decided_in_this_method": false}, "notes_on_the_results": {"notes": ["By Löwdin's projections, Nb1's d orbitals hold 4.44 electrons, and dxy + dx²−y² − (dxz + dyz)/2 − dz² is +0.02, with z along the axis of Vzz; Nb2's d orbitals hold 4.35 electrons, and dxy + dx²−y² − (dxz + dyz)/2 − dz² is −0.01, with z along the axis of Vzz. These counts move charge from anions to cations, so they compare only between sites with like neighbours, and to about 0.03 electron. A positive imbalance makes Vzz more positive, but uneven p orbitals, which aren't counted, often outweigh it.", "At Zr, Mn1, Mn2 and Mn3, a coarser mesh of k-points may change the gradient by up to a quarter, or by 0.04 × 10²¹ V/m² where it is small.", "The remaining notes are on the crystal's structure and ground state.", "The magnetic order is undecided, since the lowest states are too close to rank with confidence."]}, "run_times": {"this_property": ["r²SCAN single point with electric field gradients, 2 runs (10 atoms, spin-polarised): 63 s (1,350 k-points) and 86 s (2,646 k-points) on 16 vCPUs (AMD EPYC).", "r²SCAN single point (10 atoms, 576 k-points, spin-polarised): 1.9 min on 4 vCPUs (Intel Xeon).", "Together these used 47 vCPU-minutes."]}}